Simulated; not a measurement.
{"formula": "Hf2ON2", "space_group": "P1", "property": "effective masses", "method": {"name": "r²SCAN without spin–orbit coupling or phonons, as the bare bands' conductivity masses, averaged over each edge's carriers at 300 K", "program": "The DFT code and BoltzTraP2 26.3.1", "known_error": "In our tests against HSE06 with spin–orbit coupling, r²SCAN's mean masses were 8% off for the electrons of 12 semiconductors and 13% off for the holes of nine, which were mostly too light."}, "notes": ["A carrier's mass is the harmonic mean over directions.", "The distance to the next band is the least at one k-point, among the states within 0.1 eV of the edge.", "Coordinates of k are in the reciprocal axes of the conventional cell.", "The remaining notes are on the crystal's structure and ground state.", "The gap in r²SCAN is typically 20 to 30% too narrow, by our tests."], "caution": "The crystal's structure or ground state is in some doubt; see the notes after the results.", "structure": {"cell": {"a": 8.696, "b": 8.695, "c": 8.701, "alpha": 109.56, "beta": 109.46, "gamma": 109.19}, "sites": [["Hf", "1a", 0, 0, 0], ["Hf", "1a", 0.0008, 0.4914, 0.4952], ["Hf", "1a", 0.0352, 0.7178, 0.2489], ["Hf", "1a", 0.2148, 0.1774, 0.4605], ["Hf", "1a", 0.245, 0.4578, 0.2204], ["Hf", "1a", 0.2533, 0.9574, 0.7152], ["Hf", "1a", 0.2864, 0.7607, 0.9667], ["Hf", "1a", 0.4645, 0.2104, 0.1856], ["Hf", "1a", 0.5008, 0.9369, 0.4367], ["Hf", "1a", 0.5074, 0.4354, 0.9271], ["Hf", "1a", 0.5362, 0.7186, 0.7429], ["Hf", "1a", 0.7152, 0.6783, 0.473], ["Hf", "1a", 0.74, 0.4653, 0.7131], ["Hf", "1a", 0.7601, 0.9779, 0.215], ["Hf", "1a", 0.7947, 0.2529, 0.9665], ["Hf", "1a", 0.9599, 0.2149, 0.6832], ["O", "1a", 0.0276, 0.5007, 0.771], ["O", "1a", 0.2183, 0.2021, 0.7306], ["O", "1a", 0.2302, 0.6878, 0.1609], ["O", "1a", 0.4872, 0.4762, 0.1755], ["O", "1a", 0.5146, 0.6919, 0.9967], ["O", "1a", 0.5175, 0.1945, 0.9502], ["O", "1a", 0.7722, 0.9303, 0.4576], ["O", "1a", 0.9795, 0.7493, 0.4805], ["N", "1a", 0.0168, 0.4604, 0.2546], ["N", "1a", 0.029, 0.2323, 0.9449], ["N", "1a", 0.2064, 0.9539, 0.9406], ["N", "1a", 0.269, 0.2428, 0.2661], ["N", "1a", 0.282, 0.7242, 0.7058], ["N", "1a", 0.2946, 0.9729, 0.4887], ["N", "1a", 0.4765, 0.4342, 0.6744], ["N", "1a", 0.4808, 0.7059, 0.4833], ["N", "1a", 0.5206, 0.0052, 0.2272], ["N", "1a", 0.7093, 0.1929, 0.6785], ["N", "1a", 0.7215, 0.4238, 0.4407], ["N", "1a", 0.7319, 0.0024, 0.9775], ["N", "1a", 0.7804, 0.51, 0.989], ["N", "1a", 0.7987, 0.7389, 0.7478], ["N", "1a", 0.9749, 0.919, 0.2021], ["N", "1a", 0.9899, 0.238, 0.4498]], "relaxed_in": "r²SCAN", "starting_structure": "a calculated one from the Materials Project"}, "values": {"electron_mass_mₑ": 0.71, "electron_masses_by_direction_mₑ": {"at 9° from [011]": 0.6, "at 21° from [101]": 0.71, "at 19° from [110]": 0.86}, "electron_density_of_states_mass_mₑ": 0.71, "effective_density_of_conduction_states_at_300_K_per_cm3": 1.5e+19, "conduction_bottom_at": "Γ", "distance_to_the_next_conduction_band_eV": 0.54, "hole_mass_mₑ": 2.1, "hole_masses_by_direction_mₑ": {"at 13° from the normal to the ab plane": 1.3, "at 13° from [1−10]": 1.7, "at 2° from [110]": 12}, "hole_density_of_states_mass_mₑ": 3.9, "effective_density_of_valence_states_at_300_K_per_cm3": 2e+20, "valence_top_at": "near k = (0.25, 0.24, −0.23)", "distance_to_the_next_valence_band_eV": 0.02}, "ground_state": {"method": "r²SCAN", "program": "dft", "energy_above_hull_meV_per_atom": 5, "magnetic_order": "none"}, "notes_on_the_results": {"notes": ["The remaining notes are on the crystal's structure and ground state.", "The crystal lies 5 meV per atom above another structure of this formula, one from the Materials Project in space group P1 too but with its atoms arranged differently."]}, "run_times": {"this_property": ["r²SCAN single point with band energies, 6 runs (40 atoms, 3×3×3 k-mesh): from 18 s (bands at 1 k-point) to 7.6 min (bands at 320 k-points) on 16 vCPUs, summing to 22 min.", "BoltzTraP2, band interpolation and Boltzmann transport (40 atoms, 6 bands, 594 irreducible k-points): 5 s on 4 vCPUs (Intel Xeon).", "Together these used 5.7 vCPU-hours."]}}